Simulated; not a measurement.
{"formula": "NbS2Cl2", "space_group": "C2/m", "property": "relaxed structure and ground state", "method": {"name": "revPBE", "program": "dft", "in_general": "The crystal is relaxed with density functional theory in a plane-wave PAW code, using revPBE, a GGA functional, with spin. DFT starts from a learned potential's guess (PET-MAD or PET-OMat) where that lies near the starting structure, and from the starting structure too where the guess goes far. A few collinear magnetic orders are tried wherever a moment survives, and the relaxation keeps the starting symmetry unless such an order lowers it. All this is at 0 K, for perfectly ordered crystals, without zero-point energy, spin–orbit coupling, a Hubbard U or long-range dispersion forces."}, "caution": "Some of these results are doubtful; see the notes after them.", "values": {"volume_Å3_per_atom": 32.77, "density_g_per_cm3": 2.31, "formation_energy_eV_per_atom": -0.983, "band_gap_eV": 1.63, "least_direct_gap_eV": 1.64, "magnetic_order": "none"}, "structure": {"cell": {"a": 6.474, "b": 11.28, "c": 9.8, "beta": 113.66}, "sites": [["Nb", "4g", 0, 0.129, 0], ["S", "4i", 0.1603, 0, 0.2274], ["S", "4i", 0.3411, 0, 0.0997], ["Cl", "8j", 0.2071, 0.2076, 0.8386]], "relaxed_in": "revPBE", "starting_structure": "a measured one from the Crystallography Open Database", "before_relaxation": {"space_group": "C2/m", "cell": {"a": 6.278, "b": 11.091, "c": 6.693, "beta": 111.06}, "sites": [["Nb", "4g", 0, 0.1295, 0], ["S", "4i", 0.1468, 0, 0.3242], ["S", "4i", 0.3441, 0, 0.1477], ["Cl", "8j", 0.2214, 0.2077, 0.7653]]}}, "measured": ["Measured at an unlisted temperature: a = 6.278 Å, b = 11.091 Å, c = 6.693 Å and β = 111.06° (Rijnsdorp et al., Journal of Solid State Chemistry 30, 365, 1979; COD 1522781). The relaxed volume is 50.7% larger. In the measured cell, the relaxed fractional coordinates put every atom within 0.69 Å of its measured place."], "notes_on_the_results": {"notes": ["Relaxed NbS₂Cl₂: space group C2/m, 10 atoms in the primitive cell, 32.77 Å³ per atom, 2.31 g/cm³", "Neighbours: Nb has 4 S (2 at 2.49 and 2 at 2.51 Å), 4 Cl (2 at 2.61 and 2 at 2.66 Å) and 1 Nb at 2.91 Å. S1 has 1 S at 2.03 Å and 2 Nb at 2.51 Å. S2 has 1 S at 2.03 Å and 2 Nb at 2.49 Å. Cl has 2 Nb at 2.61 and 2.66 Å (107° apart).", "The strongest bonds, judged by their lengths, form layers, and the shortest contact between those is S–S at 5.39 Å.", "DFT ends in this structure from a learned potential's guess, which lay near the starting structure.", "Formation energy: −0.983 eV per atom, from bcc Nb (space group Im-3m), orthorhombic S₈ (space group Fddd) and Cl₂ molecules.", "Magnetism: no moments survive from a start with parallel spins.", "Band gap (revPBE): 1.63 eV, indirect, from the zone-boundary point k = (0, 1, 0.5) to the zone-boundary point k = (0, 1, 0). The least direct gap is 1.64 eV, at the zone-boundary point k = (0, 1, 0.5). Here k is in the reciprocal axes of the conventional cell."], "on_the_method": {"caveats": ["Its layers, chains or molecules are all but unbound in this functional, so its volume probably depends on where the relaxation stopped."]}}, "run_times": {"this_calculation": ["revPBE single point (10 atoms, 45 k-points, spin-polarised): 9 s on 4 vCPUs (AMD EPYC).", "revPBE relaxation, 2 runs (10 atoms): 6 s (30 k-points, 2 steps) and 46 s (45 k-points, 23 steps) on 4 vCPUs (AMD EPYC).", "revPBE relaxation (10 atoms, 120 k-points, 2 steps): 4 s on 16 vCPUs (AMD EPYC).", "revPBE single point with band energies, 2 runs (10 atoms, 30 k-points): 7 s (bands at 23 k-points) and 27 s (bands at 77 k-points) on 4 vCPUs (AMD EPYC).", "Together these used 7.4 vCPU-minutes."]}}